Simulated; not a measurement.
{"step": "Al(C2H5)3Br* + ZrBr3* → Al(C2H5)2Br* + Zr(C2H5)Br3*", "face": "D0₂₃-ZrAl₃(110)", "about": "Part of a network of reactions for the thermal atomic layer deposition of ZrAl3 on itself. The slab was cut from the crystal at rev-vdW-DF2's lattice (a = 4.007, c = 17.296 Å), and is 8.6 Å thick, with its lowest 57% of atoms held and Al outermost. In rev-vdW-DF2 it had the lowest surface energy of 26 endings of 5 low-index faces that aren't polar, each in its smallest cell, at chemical potentials midway between those of the film's equilibria with its two neighbouring solids. In rev-vdW-DF2's tests of this slab with Cl, CO and an adatom, a finer k-mesh than the energies' moved an energy of adsorption by up to 0.03 eV (1.9%), a wider cell (where the site was the same) by 0.01 eV (0.7%), and more held layers by 0.05 eV (3.6%), where the percentages are of those energies' mean size. The film is taken to be this form of the crystal, though it may grow in another, or be amorphous.", "method": "Plane-wave PAW DFT in our DFT code. rev-vdW-DF2 made the structures and vibrations, from starts that learned potentials proposed, and r²SCAN+rVV10, optB88-vdW and RPBE are single points on those structures. optB88-vdW is close kin to rev-vdW-DF2, so their agreement shows little, and RPBE has no dispersion, so it binds large fragments too weakly. A star marks what is adsorbed. Each fragment is alone in its cell on a clean face, where a film that grows is crowded and rough. Energies are electronic, with no zero-point energy unless they say so. The slab is Al110Zr30, with its lowest 80 atoms held, in a cell of 2.45 nm² by 30 Å, with a dipole correction. Its k-mesh is 2×2 shifted for structures and 2×2 shifted for energies, which are extrapolated from a Gaussian smearing of 0.2 eV. Each energy had a search for lower electronic states. rev-vdW-DF2's also tested for a magnet, and the other methods have spin only where it found one. Wavenumbers are with the slab held still, so by the reduced mass the stretch of a bond to one of its atoms is too low, by up to about half where that atom is much the lighter. Reactants and products are each at their lowest found, and apart, from runs that aren't among those timed here. Atoms count as bonded within 1.22 times the sum of their covalent radii plus 0.1 Å, and hollows of different stacking aren't told apart.", "search": "The learned potential PET-MAD began 18 scans and 40 guesses with the bonds half made, and refined the lowest, which it also tried at 24 other places. Another learned potential climbed from 32 copies of the lowest tops. DFT tried 4 of the lowest paths, and a lower one may exist. Moves between sites and conformers are taken to be faster than the step. One calculator jumped between all these structures, which is the likely cause of any warning on its trajectory's energy.", "known_errors": ["Against 15 barriers of small molecules on Ru, Rh, Ir and NiAl, derived from measurements (three are those of functionals that match molecular beams, one of them RPBE), the mean absolute error was 0.41 eV (46% of the mean size) in rev-vdW-DF2, 0.50 (55%) in r²SCAN+rVV10, 0.35 (39%) in optB88-vdW and 0.16 (18%) in RPBE. On average rev-vdW-DF2 put the 7 from the gas 0.56 eV (77%) too low, the 5 splittings on the surface 0.29 eV (31%) too low and the 3 recombinations 0.28 eV (22%) too high. In rev-vdW-DF2, 29 differences between them of over 0.2 eV (0.87 on average) were 58% off, and 86% had the right sign. So rev-vdW-DF2 missed our pass mark (0.2 eV and 25%, with differences under 50% off and 85% right in sign). RPBE met it. Trends between faces are barely tested. No measured case had a halogen, a precursor or a large ligand, or was on Mo or a silicide.", "In all 26 whole reactions that were checked against tabulated enthalpies (of metal halides, carbonyls and RuO₄), all four methods put the way from the gaseous precursor to the film too far uphill, by a mean 1.6 to 1.9 eV a molecule (47% to 57% of the mean size). Their spread doesn't show this error, and how it's shared among the steps is unknown.", "A random 162 steps were searched again on PET-MAD alone, about three times as hard and from another seed. In rev-vdW-DF2 its top was over 0.1 eV lower (about 14% of a typical barrier) in 24, and that much higher in 11. Only 10 of the lower ones were converged saddles that lead to the products, and those were at most 0.5 eV lower.", "As a test of the program alone, VASP made r²SCAN+rVV10 single points on the same structures for 1099 steps of smaller fragments without spin. Its barriers differed from our DFT code's by a mean 0.004 eV (0.6% of their mean size), and by at most 0.03."], "outcome": "The top is a saddle that was converged on DFT's forces, with a negative curvature along its mode. DFT relaxations from its two sides gave the structures before and after it. Those could stop at 0.05 eV/Å, so either may be a shelf and no true minimum.", "top_above_the_reactants_eV": {"rev-vdW-DF2": 0.34, "r²SCAN+rVV10": 0.34, "optB88-vdW": 0.33, "RPBE": 0.73, "range": "0.40 eV, 92% of their mean size (0.01 eV without RPBE)"}, "reaction_energy_eV": {"rev-vdW-DF2": -1.08, "r²SCAN+rVV10": -1.23, "optB88-vdW": -0.92, "RPBE": -0.49, "range": "0.74 eV, 80% of their mean size (0.31 eV without RPBE)", "signs": "agree"}, "rates": {"about": "By transition-state theory, at kT/h over the highest in free energy of the top and the two sides, with no tunnelling, diffusion or count of equivalent paths. Where two fragments meet, a constant is per site, and is to be multiplied by both coverages. The adsorbate's atoms vibrate harmonically on a rigid slab, with imaginary modes and those under 50 cm⁻¹ raised to that, which understates the entropy of what is loosely bound.", "°C": [200, 300, 400], "forward": {"rev-vdW-DF2_zero_point_change_to_the_top_eV": 0.0, "rev-vdW-DF2_prefactor_over_the_top_at_300_°C_per_s": "1.4e+12", "log10_rate_constant_per_s": {"rev-vdW-DF2": [8.6, 9.2, 9.7], "r²SCAN+rVV10": [8.5, 9.1, 9.6], "optB88-vdW": [8.7, 9.3, 9.7], "RPBE": [4.4, 5.8, 6.7], "range": [4.3, 3.5, 3.0], "range_without_RPBE": [0.2, 0.2, 0.1]}}, "backward": {"rev-vdW-DF2_zero_point_change_to_the_top_eV": -0.01, "rev-vdW-DF2_prefactor_over_the_top_at_300_°C_per_s": "3.3e+13", "log10_rate_constant_per_s": {"rev-vdW-DF2": [-1.5, 1.1, 3.0], "r²SCAN+rVV10": [-3.2, -0.3, 1.8], "optB88-vdW": [0.3, 2.6, 4.3], "RPBE": [0.7, 2.9, 4.5], "range": [3.9, 3.2, 2.7], "range_without_RPBE": [3.5, 2.9, 2.5]}}}, "in_rev-vdW-DF2": {"apart": {"Al(C2H5)3Br*": "Br to 1 Al; C to 1 Al", "ZrBr3*": "Zr to 4 Al and 1 Zr; Br to 1 Al (×3)", "Al(C2H5)2Br*": "Al to 3 Al and 1 Zr; Br to 1 Al; C to 1 Al", "Zr(C2H5)Br3*": "Zr to 4 Al and 1 Zr; Br to 1 Al (×3); C to 1 Al"}, "along_the_path": {"before": {"eV_against_the_top_on_the_structures_mesh": -0.14, "parting_Al1–C17_Å": 2.02, "forming_C17–Zr24_Å": 4.09, "bonded": "Br to 1 Al (×3); Zr to 4 Al and 1 Zr"}, "top": {"eV_against_the_top_on_the_structures_mesh": 0.0, "parting_Al1–C17_Å": 2.18, "forming_C17–Zr24_Å": 3.71, "bonded": "Br to 1 Al (×3); C to 1 Al; Zr to 4 Al and 1 Zr"}, "after": {"eV_against_the_top_on_the_structures_mesh": -0.45, "parting_Al1–C17_Å": 4.6, "forming_C17–Zr24_Å": 2.56, "bonded": "Br to 1 Al (×4); C to 1 Al; Zr to 4 Al and 1 Zr"}}, "at_the_top": {"bonds_to_the_slab_Å": {"Br2–Al(s)": [2.6], "C17–Al(s)": [2.35], "Zr24–Zr(s)": [3.04], "Zr24–Al(s)": [3.09, 3.15, 3.21, 3.21], "Br25–Al(s)": [2.63], "Br27–Al(s)": [2.73]}, "own_bonds_Å": {"Al1–Br2": 2.51, "Al1–C3": 1.98, "C3–C6": 1.54, "Al1–C10": 1.98, "C10–C13": 1.54, "Al1–C17": 2.18, "C17–C20": 1.52, "Zr24–Br25": 2.63, "Zr24–Br26": 2.53, "Zr24–Br27": 2.62}, "bader_charge_e": -1.34, "bader_charges_e": {"Al1": 2.22, "Br2": -0.81, "C3": -0.65, "C6": 0.04, "C10": -0.66, "C13": 0.02, "C17": -0.8, "C20": 0.03, "Zr24": 1.42, "Br25": -0.67, "Br26": -0.58, "Br27": -0.66}, "work_function_eV": {"clean": 4.21, "with_it": 4.34}, "d_band_centre_of_the_bonded_atoms_when_clean_eV": 1.24, "largest_move_of_a_slab_atom_Å": 0.18, "wavenumbers_cm-1": "254i 24 32 33 41 45 51 53 59 63 65 74 78 83 89 90 103 110 114 118 129 140 183 196 202 208 215 221 227 239 251 258 289 303 518 576 596 614 643 761 894 903 909 932 940 976 992 993 1043 1121 1172 1179 1214 1218 1323 1360 1366 1368 1388 1397 1418 1435 1440 1448 1449 1459 2841 2865 2886 2893 2901 2925 2927 2929 2951 2958 2971 2982 2996 2999 3043", "structure_Å": "Al1 0.00 0.00 3.50; Br2 -2.01 -1.02 2.39; C3 -0.54 0.37 5.37; H4 0.02 1.26 5.70; H5 -0.11 -0.47 5.96; C6 -2.03 0.52 5.71; H7 -2.19 0.71 6.78; H8 -2.60 -0.38 5.44; H9 -2.49 1.36 5.17; C10 1.49 -1.25 3.11; H11 1.87 -1.09 2.08; H12 2.33 -0.97 3.77; C13 1.14 -2.73 3.32; H14 2.01 -3.40 3.16; H15 0.34 -3.07 2.63; H16 0.76 -2.92 4.34; C17 0.09 1.85 2.34; H18 -0.07 1.08 1.56; H19 1.12 1.99 2.70; C20 -1.04 2.71 2.86; H21 -1.04 3.73 2.44; H22 -2.02 2.25 2.63; H23 -0.99 2.83 3.95; Zr24 3.12 3.86 1.61; Br25 5.37 4.96 2.39; Br26 1.44 5.36 2.76; Br27 3.77 1.52 2.61; Al(s) -1.58 -1.10 -0.17; Al(s) 0.61 2.50 0.14; Zr(s) 2.95 3.61 -1.41; Al(s) 3.07 1.07 0.01; Al(s) 2.88 6.33 -0.33; Al(s) 5.41 4.82 -0.24"}}, "notes": ["Whatever has over nine atoms other than H is in a wider cell than the rest. Each energy is taken against its own cell's clean slab."], "run_times": ["a search for a fragment's poses with the learned potential PET-MAD (163 atoms): 1,962 s on 16 vCPUs (AMD EPYC).", "a search for a step's saddles with the learned potential PET-MAD (167 atoms): 8,391 s on 16 vCPUs (Intel Xeon).", "rev-vdW-DF2 search for a saddle and its ends in our DFT code, with the learned potential PET-MAD choosing the steps, 2 runs (167 atoms): 4,611 to 5,648 s each on 16 vCPUs (Intel Xeon).", "rev-vdW-DF2 relaxation of a slab in our DFT code (140 atoms): 65 s on 16 vCPUs (AMD EPYC).", "rev-vdW-DF2 single point on a slab in our DFT code, with a search for lower electronic states, 3 runs (140 to 167 atoms): 97 to 855 s each on 16 vCPUs (Intel Xeon).", "r²SCAN+rVV10 single point on a slab in our DFT code, with a search for lower electronic states, 2 runs (140 to 167 atoms): 175 to 591 s each on 16 vCPUs (AMD EPYC, Intel Xeon).", "optB88-vdW single point on a slab in our DFT code, with a search for lower electronic states, 2 runs (140 to 167 atoms): 56 to 67 s each on 16 vCPUs (AMD EPYC).", "RPBE single point on a slab in our DFT code, with a search for lower electronic states, 2 runs (140 to 167 atoms): 41 to 76 s each on 16 vCPUs (AMD EPYC, Intel Xeon).", "searches for saddles and their ends with a learned potential, and not DFT (167 atoms): 20 s on one shared H100.", "rev-vdW-DF2 force constants of an adsorbate by finite differences in our DFT code, 5 runs (167 atoms): 1,289 to 3,578 s each on 16 vCPUs (AMD EPYC, Intel Xeon)."]}